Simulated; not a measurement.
{"formula": "SrIrSn", "space_group": "C2/m", "property": "relaxed structure and formation energy", "method": {"name": "r²SCAN", "program": "our DFT code", "known_error": "On alloys and other crystals with few anions or none in our tests, it missed measured formation enthalpies by 0.05 eV per atom and volumes by 1.5% on average. Its competing phases and elements may have used any of our builds. Put on one zero, their energies agreed within 0.13 meV per atom in nine of ten, but about one magnetic run in fifty ended in another state."}, "notes": ["A learned potential took the relaxation's first steps, and DFT finished it. No distortion of lower symmetry was looked for, except any that an order of spins or orbitals brings, so the crystal may be unstable against one.", "The values with spin–orbit coupling rest on a further run, with no atom moved. All the others leave it out. In our tests on six compounds, our DFT code and VASP differed by 0.01 eV per atom on average in the coupling's effect on the formation energy.", "The hull is built from a list of measured and predicted phases of these elements, in the same method. Most of those were relaxed by a learned potential and then loosely by DFT, which in a few left the potential's cell as it was.", "In our tests the cohesive energies of 22 transition metals missed by 0.4 eV per atom on average, and a compound carries its elements' errors in proportion.", "The states at the Fermi level are averaged over about 0.1 eV.", "The formation energy is relative to fcc Sr (ferromagnetic in r²SCAN, unlike the real metal; the moments lower that metal by about 8 meV per Sr atom), fcc Ir and grey Sn.", "r²SCAN puts grey tin, the reference for Sn, about 0.1 eV per atom too far below white tin, the metal (against the real difference in Mehl et al., arXiv:2010.07168). So a metal's formation energy can be about 0.1 eV too high for each Sn atom, as our fit to measured intermetallics also finds, with a wide scatter. That changes its energy above the hull only where elemental Sn is a competing phase."], "structure": {"cell": {"a": 12.333, "b": 4.546, "c": 5.759, "beta": 100.92}, "sites": [["Sr", "4i", 0.1222, 0, 0.3323], ["Ir", "4i", 0.2059, 0, 0.8889], ["Sn", "4i", 0.405, 0, 0.174]], "relaxed_in": "r²SCAN", "before_relaxation": {"source": "a calculated one from the Alexandria database", "space_group": "C2/m", "cell": {"a": 12.415, "b": 4.552, "c": 5.791, "beta": 100.99}, "sites": [["Sr", "4i", 0.1231, 0, 0.3319], ["Ir", "4i", 0.2067, 0, 0.8867], ["Sn", "4i", 0.4068, 0, 0.1791]]}}, "values": {"formation_energy_eV_per_atom": -0.559, "energy_above_hull_meV_per_atom": 40, "cohesive_energy_eV_per_atom": 4.62, "band_gap_eV": 0.0, "states_at_fermi_level_per_eV_per_atom": 0.36, "unenhanced_sommerfeld_coefficient_mJ_per_K2_per_mol_of_atoms": 0.84, "density_g_per_cm3": 8.35, "volume_Å3_per_atom": 26.42, "magnetic_order": "none", "formation_energy_with_spin_orbit_eV_per_atom": -0.547, "band_gap_with_spin_orbit_eV": 0.0, "states_at_fermi_level_with_spin_orbit_per_eV_per_atom": 0.4, "dimensions_of_bonding": 3, "is_polar": false, "nearest_neighbours_Å": {"Ir–Sn": 2.64, "Sr–Ir": 2.93}, "neighbours": {"Sr": "4 Ir (1 at 2.93, 1 at 3.18 and 2 at 3.51 Å) and 7 Sn at 3.50 to 3.77 Å", "Ir": "3 Sn (2 at 2.64 and 1 at 2.68 Å), 2 Ir at 2.73 Å and 4 Sr (1 at 2.93, 1 at 3.18 and 2 at 3.51 Å)", "Sn": "3 Ir (2 at 2.64 and 1 at 2.68 Å), 1 Sn at 3.36 Å and 7 Sr at 3.50 to 3.77 Å"}, "shortest_distances_of_other_pairs_Å": {"Sr–Sr": 3.88}, "lowest_mixture_of_other_formulas": [{"formula": "Sr3Ir4Sn4", "space_group": "I-43m", "share_of_atoms": 0.611, "formation_energy_eV_per_atom": -0.583, "structure_is_from": "the Materials Project"}, {"formula": "Sr2Ir2Sn", "space_group": "C2/c", "share_of_atoms": 0.278, "formation_energy_eV_per_atom": -0.554, "structure_is_from": "OQMD"}, {"formula": "SrSn", "space_group": "Cmcm", "share_of_atoms": 0.111, "formation_energy_eV_per_atom": -0.795, "structure_is_from": "the Materials Project"}], "energy_above_that_mixture_meV_per_atom": 40}, "notes_on_the_results": {"notes": ["Another structure of this formula, one from Alexandria in space group Pnma, lies 18 meV per atom above the crystal.", "No lower state came from starting with parallel spins."]}, "run_times": {"relaxation_and_ground_state": ["The learned potential PET-MAD, first guess at the structure, which DFT may not use (6 atoms): 10 s on 4 vCPUs (AMD EPYC).", "Our DFT code, r²SCAN single point, 5 runs (6 atoms): from 8 s (192 k-points, light settings) to 23 s (576 k-points) on 4 vCPUs (AMD EPYC), summing to 76 s.", "Our DFT code, r²SCAN relaxation (6 atoms, 240 k-points, 7 steps): 12 s on 16 vCPUs (AMD EPYC).", "Our DFT code, r²SCAN single point with band energies (6 atoms, 360 k-points, bands at 404 k-points): 12 s on 16 vCPUs (AMD EPYC).", "Our DFT code, r²SCAN single point with density of states (6 atoms, 135 k-points, 1,080-point k-mesh for the density of states): 9 s on 16 vCPUs (AMD EPYC).", "Our DFT code, r²SCAN+SOC single point with density of states (6 atoms, 135 k-points, 1,080-point k-mesh for the density of states): 27 s on 16 vCPUs (AMD EPYC).", "Together these used 22 vCPU-minutes."]}}